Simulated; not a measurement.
{"formula": "C4H10Sb", "space_group": "P-1", "property": "spin–orbit splittings at the band edges", "method": {"name": "r²SCAN with spin–orbit coupling", "program": "dft", "known_error": "In our tests on 11 semiconductors with no atom heavier than tellurium, r²SCAN's split-off energies were typically 5% under the measured ones (in Carrier and Wei, arXiv:cond-mat/0403409), while its gaps are usually too narrow, and its spin splittings have had only one test against measurement (Sakano et al., arXiv:1205.3005)."}, "notes": ["The bands, and so the gap, were made self-consistent with spin–orbit coupling, with no atom moved.", "The crystal has an inversion, which with time reversal keeps every level twofold, so no band's spins are split.", "Coordinates of k are in the reciprocal axes of the conventional cell."], "caution": "The crystal's structure or ground state is in some doubt; see the notes after the results.", "values": {"r²SCAN_gap_without_the_coupling_eV": 1.51, "r²SCAN_gap_with_the_coupling_eV": 1.51, "valence_top_at": "zone-boundary point k = (0.5, 0, 0)", "conduction_bottom_at": "near k = (0.5, −0.33, 0.33)", "valence_spin_splitting_meV": 0, "valence_spin_splitting_coefficient_α_eV_Å": 0, "conduction_spin_splitting_meV": 0, "conduction_spin_splitting_coefficient_α_eV_Å": 0}, "structure": {"cell": {"a": 6.341, "b": 8.704, "c": 11.503, "alpha": 109.9, "beta": 92.09, "gamma": 100.67}, "sites": [["C", "2i", 0.1079, 0.2224, 0.0238], ["C", "2i", 0.1771, 0.6631, 0.4776], ["C", "2i", 0.2168, 0.1522, 0.3416], ["C", "2i", 0.2427, 0.1535, 0.9192], ["C", "2i", 0.2696, 0.8164, 0.4464], ["C", "2i", 0.292, 0.6129, 0.7924], ["C", "2i", 0.3132, 0.5053, 0.8703], ["C", "2i", 0.3384, 0.0275, 0.261], ["Sb", "2i", 0.221, 0.2388, 0.7612], ["Sb", "2i", 0.2341, 0.7668, 0.2471], ["H", "2i", 0.065, 0.8202, 0.0067], ["H", "2i", 0.0036, 0.6202, 0.4492], ["H", "2i", 0.0475, 0.126, 0.3048], ["H", "2i", 0.1421, 0.359, 0.0601], ["H", "2i", 0.1238, 0.598, 0.7575], ["H", "2i", 0.1396, 0.1824, 0.1021], ["H", "2i", 0.1928, 0.9204, 0.4927], ["H", "2i", 0.2009, 0.017, 0.8806], ["H", "2i", 0.2195, 0.1523, 0.4367], ["H", "2i", 0.2164, 0.5335, 0.9486], ["H", "2i", 0.2007, 0.6888, 0.5777], ["H", "2i", 0.2537, 0.5586, 0.4317], ["H", "2i", 0.2882, 0.2796, 0.3473], ["H", "2i", 0.3311, 0.0263, 0.1656], ["H", "2i", 0.3526, 0.7459, 0.8461], ["H", "2i", 0.3835, 0.5808, 0.7118], ["H", "2i", 0.4148, 0.1892, 0.9525], ["H", "2i", 0.4428, 0.8578, 0.4748], ["H", "2i", 0.4808, 0.5246, 0.9074], ["H", "2i", 0.5093, 0.0601, 0.2964]], "relaxed_in": "r²SCAN+rVV10", "starting_structure": "a measured one from the Crystallography Open Database"}, "ground_state": {"method": "r²SCAN+rVV10", "program": "dft", "energy_above_hull_meV_per_atom": 109, "magnetic_order": "none"}, "notes_on_the_results": {"notes": ["Without the coupling, neither edge is a threefold level that lies clear of the other bands, so no split-off energy is given.", "The remaining notes are on the crystal's structure and ground state.", "Its volume ends 6% smaller than in the measured structure from which it began. The calculation leaves out thermal and zero-point expansion.", "In our tests on crystals of molecules, so narrow a gap in r²SCAN+rVV10 was typically 25 to 40% narrower than HSE06's, which may itself be too narrow."]}, "run_times": {"this_property": ["r²SCAN single point, 2 runs (60 atoms): 9 s (24 k-points) and 55 s (72 k-points) on 16 vCPUs (Intel Xeon).", "r²SCAN single point with band energies, 2 runs (60 atoms, 24 k-points): 18 s (bands at 18 k-points) and 31 s (bands at 110 k-points) on 16 vCPUs (Intel Xeon).", "r²SCAN+SOC single point with band energies (60 atoms, 24 k-points, with a search for the band edges over many further k-points): 33 s on 16 vCPUs (Intel Xeon).", "Together these used 39 vCPU-minutes."]}}